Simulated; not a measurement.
{"formula": "Zr4RhPt", "space_group": "Cmmm", "property": "plasma frequency and Fermi velocity", "method": {"name": "r²SCAN", "program": "The DFT code and BoltzTraP2 26.3.1", "known_error": "In our tests on 28 metals, its plasma frequencies missed the measured ones by 13% in the median and were mostly too high, most of all in the magnets Fe and FeSn, at 1.7 and 2.6 times the measured."}, "notes": ["BoltzTraP2 interpolated the bands from 754 irreducible k-points. The sums over the Fermi surface are at 300 K, without spin–orbit coupling. The plasma frequency is Drude's, unscreened. All electrons are taken to have one mean free path λ, which isn't calculated. Correlations that make electrons heavier are left out."], "structure": {"cell": {"a": 4.725, "b": 10.551, "c": 4.722}, "sites": [["Zr", "4i", 0, 0.3447, 0], ["Zr", "4j", 0, 0.1545, 0.5], ["Rh", "2a", 0, 0, 0], ["Pt", "2c", 0.5, 0, 0.5]], "relaxed_in": "r²SCAN", "starting_structure": "a calculated one from the Open Quantum Materials Database"}, "values": {"plasma_frequency_eV": 4.63, "rms_fermi_velocity_1e5_m_per_s": 5.19, "resistivity_times_mean_free_path_1e-16_ohm_m2": 12.6, "lowest_plasma_frequency_eV": 4.47, "highest_plasma_frequency_eV": 4.77, "resistivity_times_mean_free_path_along_best_axis_1e-16_ohm_m2": 11.9, "resistivity_times_mean_free_path_along_worst_axis_1e-16_ohm_m2": 13.2}, "ground_state": {"method": "r²SCAN", "program": "dft", "energy_above_hull_meV_per_atom": 31, "magnetic_order": "none"}, "notes_on_the_results": {"notes": ["The plasma frequency is 4.77 eV along a, 4.65 along c and 4.47 along b, with a root mean square of 4.63. On their own k-mesh, these sums have 0.60 states per eV and atom at the Fermi level.", "The resistivity times λ is 11.9 × 10⁻¹⁶ Ω m² along b, 12.9 along a and 13.2 along c, with a harmonic mean of 12.6.", "The remaining notes are on the crystal's structure and ground state.", "The crystal lies 31 meV per atom above another structure of this formula, one from Alexandria in space group I422."]}, "run_times": {"this_property": ["r²SCAN single point with band energies (6 atoms, 420 k-points, bands at 117 k-points): 13 s on 4 vCPUs (AMD EPYC).", "r²SCAN single point with band energies, 4 runs (6 atoms, 420 k-points): from 8 s (bands at 308 k-points) to 18 s (bands at 320 k-points) on 16 vCPUs, summing to 45 s.", "BoltzTraP2, band interpolation and Boltzmann transport, 3 runs (6 atoms, 6 bands): from 4 s (754 irreducible k-points) to 6 s (308 irreducible k-points) on 4 vCPUs (AMD EPYC), summing to 16 s.", "Together these used 14 vCPU-minutes."]}}